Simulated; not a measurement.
{"formula": "SrGa2O4", "space_group": "P2_1/c", "property": "point defect", "of": {"defect": "interstitial H"}, "method": {"name": "DD-RSH-CAM supercell at one k-point, with the atoms relaxed from where r²SCAN left them after a search in PBEsol, and corrected for its size, with r²SCAN's changes of energy in a larger supercell of 224 atoms", "program": "VASP 6.6.1, with our DFT code for the band gap and the permittivities, and pydefect 0.10.1 for the correction", "known_error": "Hydrogen's levels were 0.13 eV from measured ones on average in eight semiconductors, though in wide gaps it came out deep where a shallow state is also seen; those tests had no larger supercell and no relaxation in the hybrid."}, "notes": ["Charges from +1 to −1 were calculated, in a supercell of 112 atoms whose images lie 12.0 Å apart. There, at one mean-value k-point, away from Γ, VASP relaxed 46 defect structures with PBEsol, and then, with r²SCAN, the best at each charge that the defect held. A relaxation stops, often at its first step in the second functional, once it is predicted to gain under 4 meV more in the first or 8 meV in the second, and that gain is counted. One that runs out of steps may have up to 50 meV left. The size correction (after Kumagai and Oba) uses a static permittivity of 8.9 to 13.2 by axis.", "Only its likeliest places were calculated, so a lower one may have been missed. Only the nearest neighbours are listed, so longer bonds may be left out.", "In our tests on nine oxides of Zn, Cd or main-group metals, DD-RSH-CAM's gap was always wider than the measured one, by 0.7 eV on average. So this gap may be too wide, and levels may lie nearer one edge or both than is given.", "The remaining notes are on the crystal's structure and ground state.", "The gap in r²SCAN is typically 20 to 30% too narrow, by our tests."], "values": {"host_band_gap_eV": 6.62, "stable_charges": [1, -1], "transition_levels": [{"charges": "+1/-1", "above_valence_band_eV": 5.46, "below_conduction_band_eV": 1.16}]}, "structure": {"cell": {"a": 8.119, "b": 10.752, "c": 12.002, "beta": 131.05}, "sites": [["Sr", "4e", 0.2035, 0.1532, 0.1994], ["Sr", "4e", 0.2208, 0.6089, 0.2256], ["Ga", "4e", 0.1683, 0.1144, 0.905], ["Ga", "4e", 0.2585, 0.6142, 0.9296], ["Ga", "4e", 0.3486, 0.1371, 0.5677], ["Ga", "4e", 0.4025, 0.6348, 0.593], ["O", "4e", 0.0829, 0.5353, 0.7498], ["O", "4e", 0.1056, 0.2413, 0.4542], ["O", "4e", 0.1852, 0.7164, 0.4163], ["O", "4e", 0.2449, 0.5197, 0.0524], ["O", "4e", 0.3165, 0.0266, 0.0794], ["O", "4e", 0.3144, 0.1165, 0.8355], ["O", "4e", 0.4524, 0.135, 0.472], ["O", "4e", 0.4637, 0.7176, 0.7516]], "relaxed_in": "r²SCAN", "starting_structure": "a calculated one from the Materials Project"}, "ground_state": {"method": "r²SCAN", "program": "our DFT code", "energy_above_hull_meV_per_atom": 0, "magnetic_order": "none"}, "notes_on_the_results": {"notes": ["VASP then relaxed the perfect cell and three of the defect's structures in DD-RSH-CAM, on the same lattice. The perfect cell's atoms moved by up to 0.10 Å, which gained 0.68 eV, and the defect's structures were given the same moves beforehand. The valence-band top is the perfect cell's highest level, moved by r²SCAN's step from its k-point to the true top. The gap of 6.62 eV is DD-RSH-CAM's by our DFT code on r²SCAN's structure, plus the 0.13 eV by which relaxing widened it at the cell's k-point. DD-RSH-CAM's share of exact exchange falls from 100% at short range to 31% at long range, which is the inverse of the crystal's electronic permittivity, and is half way between at 0.4 Å.", "With r²SCAN, VASP also relaxed the states that are stable or nearly so in a larger supercell, of 224 atoms whose images lie 16.1 Å apart, and corrected them likewise. That changed their energies by +0.02 eV at +1, 0.00 eV at 0 and −0.02 eV at −1. DD-RSH-CAM wasn't run in that cell, and its energies at those charges are given the same changes.", "As the Fermi level rises through the gap, the defect's charge goes from +1 to −1. (+1/−1) lies 5.46 eV above the valence-band top and 1.16 eV below the conduction-band bottom. It takes more than one electron at once (negative U), and there the charge 0 lies 1.12 eV higher by a hydrogen-like estimate.", "Counting from the valence-band top, the study from r²SCAN's energies, in HSE06's gap of 4.5 eV, has (+1/−1) at 3.83 eV. That puts (+1/−1) 0.70 eV below HSE06's conduction-band bottom.", "At a charge of +1, it has 2 O at 1.15 to 1.22 Å. At a charge of −1, it has 1 Ga at 1.67 Å and 1 Sr at 2.22 Å.", "The defect's own relaxation in DD-RSH-CAM gained 0.04 eV at +1, 0.04 eV at 0 and 0.15 eV at −1.", "From H₂ gas at 1000 K and 1 bar, whatever else that would form, H⁺ costs −3.79 eV with the Fermi level at the valence-band top."]}, "run_times": {"this_property": ["Our DFT code, r²SCAN DFPT permittivity and Born charges with their ground state (56 atoms, 16 k-points, further k-points of its own for the field's response): 1.8 min on 16 vCPUs (AMD EPYC).", "Our DFT code, RPA@r²SCAN dielectric matrix at one q-point with its ground state (56 atoms, 1 k-point, 3,296 empty bands, 100 eV screening cutoff): 6.2 min on 16 vCPUs (Intel Xeon).", "Our DFT code, DD-RSH-CAM single point (56 atoms, 8 k-points): 5.1 min on 32 vCPUs (Intel Xeon).", "Our DFT code, DD-RSH-CAM's screened stand-in single point with band energies (56 atoms, 8 k-points, bands at 5 k-points): 7.2 min on 32 vCPUs (Intel Xeon).", "Our DFT code, r²SCAN single point (56 atoms, 16 k-points): 11 s on 16 vCPUs (AMD EPYC).", "Our DFT code, HSE06 single point with band energies (56 atoms, 8 k-points, bands at 5 k-points): 5.8 min on 32 vCPUs (AMD EPYC).", "Our DFT code, r²SCAN single point with band energies (56 atoms, 36 k-points, bands at 4 k-points): 20 s on 16 vCPUs (AMD EPYC).", "Our DFT code, r²SCAN DFPT Γ-point phonons, permittivity and Born charges with their ground state (56 atoms, 16 k-points, further k-points of its own for the field's response): 9.4 min on 16 vCPUs (AMD EPYC).", "pydefect, finite-size charge corrections, 50 runs: 2 to 4 s each on 4 vCPUs, summing to 2.2 min.", "Its runs, timed or not, include those on the perfect crystal, and the semilocal search for the defect's structures."]}}